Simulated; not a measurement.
{"material": "amorphous SiO₂/largely crystalline HfO₂ with an oxide layer of 50% Na and 50% Zr", "family": "dipole layers between amorphous silica and largely crystalline hafnia", "design": {"dopant": "Zr", "codopant": "Na", "share": 50}, "added_cations_1e14_per_cm2": {"Na": 3.63, "Zr": 3.63}, "method": "Learned potentials made this structure. NEP89 quenched the two films, and PET-MAD relaxed them, and then, with every mass set to 25 u, melted the middle of the stack at 5000 K, held it at 3200 K for 4.5 ps, cooled it to 1400 K in 9 ps and then to 100 K, and relaxed it. r²SCAN at 500 eV (PAW, Γ point, dipole correction) then relaxed it for up to 12 steps, towards 0.12 eV/Å. Atoms tagged 0 stayed where the potentials put them, and those tagged 2 moved as one body. The undoped stacks' and crystalline oxides' values were calculated beforehand in the DFT code, with the same PAW files. A threshold shift is the vacuum step of a blank, which is the same stack with a layer of HfO₂, less this stack's.", "check_against_measurements": "This method missed its check: for six elements, differences between mean shifts were 0.32 V off, where 0.25 was allowed and predicting no change gives 0.44. That supports a large change's direction, and not its size. The other quantities are unchecked. No measured shift was compared for Na. No measured shift was compared for Zr.", "limits": "There is no silicon channel, gate metal or fixed charge, and the layer was put at the interface by hand. The potentials have no explicit long-range electrostatics. PET-MAD's energies favour large dipoles more than r²SCAN's do, so it probably exaggerates differences between layers. The slab's free faces can set its gap. The melt's height is fixed by an assumed volume for each oxide, which the added thickness mostly repeats.", "note": "This is one small glass. Its step scatters from glass to glass by 0.6 to 1.2 V, depending on the layer, so only the mean of many is a prediction. A state's shares are as the DFT code divides it among the atoms, and another division would give other shares.", "zero_of_the_shifts": "The blank only adds HfO₂ to HfO₂, which should shift nothing, yet its vacuum step lies 0.26 ± 0.05 V from that of the stack with no layer, for an unknown cause. So the zero of these shifts is unsure by about that much, and those from the blank were mostly more negative than the measured ones.", "threshold_shift_of_all_cells_V": {"mean": -0.966, "standard_error": 0.083, "cells": 127, "mean_from_the_stack_with_no_layer": -0.701}, "r2SCAN": {"vacuum_step_hafnia_less_silica_eV": -0.586, "slab_gap_eV": 4.142, "highest_filled_state_shares": {"O": 0.95, "Si": 0.0, "Hf": 0.05, "Na": 0.0, "Zr": 0.0}, "lowest_empty_state_shares": {"O": 0.4, "Si": 0.0, "Hf": 0.37, "Na": 0.01, "Zr": 0.22}, "threshold_shift_V": -0.331, "largest_force_left_eV_per_angstrom": 0.097, "dopants": {"Na": {"effective_coordination_number": 4.77, "oxygen_bond_angstrom": 2.453, "share_of_its_oxygens_on_Si": 0.52, "share_of_its_oxygens_on_Hf": 0.57}, "Zr": {"effective_coordination_number": 5.07, "oxygen_bond_angstrom": 2.086, "share_of_its_oxygens_on_Si": 0.32, "share_of_its_oxygens_on_Hf": 0.68}}, "Si_O_Si_bridges": 44, "oxygens_on_one_Si": 8, "O_O_bonds": 0}, "structure_from_the_learned_potentials": {"cell_angstrom": [10.5, 10.5, 29.0], "elements": "O O O O O O O O O O Si O O Si O Si O Si Si Si O O Si O Si Si O O O O O O O O O Si Si Si Si O O O O Si Si Si Si O O O O O O Si O Si Si Si O Si Si O O O Si O O O O O O O O O Hf O O Hf O O O O Hf Hf O Hf Hf O O O O O O O Hf Hf Hf O O O Hf O O O O Hf O O O O O Hf Hf O O O O Hf O O O Hf Hf O O Hf Hf O O O Hf O Hf O O Hf Hf O Hf O Hf O O O O Na Na O Na O O Na O O Zr O Zr O O O Zr Zr", "tags": "111111010110011001101100110001111110100000001100101011010100010101000000212212122222111121121111122112211112221212222211212122112222211111212211111111111111111111", "positions_angstrom": [[1.008, 4.218, 13.098], [3.512, 4.434, 12.379], [8.972, 10.022, 10.635], [1.004, 0.478, 10.277], [10.113, 5.227, 11.046], [8.488, 3.764, 13.102], [4.453, 9.65, 6.865], [10.171, 1.752, 13.664], [8.537, 1.467, 6.417], [8.309, 7.083, 10.656], [3.319, 6.016, 11.99], [7.376, 3.233, 5.104], [0.946, 4.693, 7.106], [2.972, 1.324, 15.077], [7.962, 1.27, 12.309], [6.876, 3.673, 9.027], [5.668, 2.308, 6.629], [7.648, 10.38, 11.51], [0.994, 2.12, 10.394], [7.638, 4.477, 6.145], [7.598, 4.621, 10.124], [6.955, 2.138, 9.507], [7.037, 1.801, 5.889], [3.736, 7.984, 8.924], [2.354, 3.369, 12.728], [10.205, 10.228, 9.64], [4.227, 7.091, 6.518], [0.634, 2.072, 6.697], [2.06, 8.692, 6.999], [9.69, 10.257, 15.329], [4.098, 0.241, 14.718], [3.918, 6.021, 10.491], [9.748, 4.923, 15.918], [10.061, 2.495, 11.135], [9.958, 6.365, 13.46], [10.15, 5.696, 7.129], [0.042, 1.097, 15.096], [1.544, 3.213, 7.435], [5.978, 0.838, 9.276], [6.539, 0.26, 5.512], [0.088, 8.867, 8.831], [5.784, 6.479, 8.494], [7.687, 3.846, 7.643], [4.573, 2.698, 7.755], [7.14, 7.509, 11.732], [4.844, 7.067, 9.689], [0.469, 8.68, 7.249], [9.09, 5.178, 6.004], [5.806, 7.711, 10.803], [5.279, 3.87, 8.669], [7.436, 9.002, 12.345], [10.352, 9.984, 6.473], [2.171, 2.42, 11.46], [9.171, 2.403, 12.55], [9.738, 0.863, 8.604], [0.383, 5.596, 12.419], [5.798, 6.813, 6.887], [8.884, 5.681, 10.105], [4.536, 1.378, 8.71], [9.944, 0.983, 7.003], [3.575, 8.362, 7.335], [10.442, 2.234, 16.267], [6.461, 5.6, 6.058], [2.792, 2.553, 14.03], [6.073, 9.755, 6.728], [6.221, 0.092, 10.696], [9.519, 5.755, 8.622], [6.605, 8.215, 6.576], [3.15, 3.108, 7.094], [6.627, 10.364, 8.144], [1.504, 2.949, 9.022], [10.481, 7.232, 6.732], [4.671, 1.308, 22.079], [1.193, 5.488, 18.061], [1.169, 8.029, 23.469], [1.166, 9.283, 21.886], [1.565, 0.536, 15.032], [6.418, 5.444, 22.368], [4.565, 10.199, 18.066], [1.171, 6.557, 22.081], [6.417, 4.07, 23.839], [8.165, 9.285, 21.886], [9.918, 5.446, 22.368], [4.67, 2.777, 23.47], [7.066, 6.386, 12.893], [1.09, 4.295, 19.702], [10.369, 1.16, 18.711], [9.939, 5.368, 20.305], [8.168, 6.56, 22.078], [7.348, 3.646, 15.734], [1.67, 2.427, 19.23], [1.172, 4.032, 21.889], [8.456, 5.348, 18.061], [6.504, 0.089, 20.191], [2.724, 6.874, 17.29], [8.412, 9.216, 16.391], [3.0, 1.042, 18.523], [2.92, 1.63, 23.896], [2.918, 4.071, 23.847], [1.339, 0.164, 17.914], [8.219, 4.37, 19.778], [9.914, 1.631, 23.896], [2.92, 6.881, 23.896], [6.388, 5.14, 20.229], [8.589, 1.1, 17.708], [4.747, 6.256, 14.855], [9.792, 3.168, 19.009], [6.418, 9.321, 23.844], [8.169, 1.313, 22.07], [4.669, 6.56, 22.077], [3.18, 10.496, 20.223], [9.916, 0.195, 22.369], [4.726, 4.149, 19.655], [6.417, 6.879, 23.895], [9.918, 6.881, 23.894], [4.675, 9.284, 21.884], [4.666, 4.032, 21.887], [2.918, 0.195, 22.368], [6.394, 7.944, 19.869], [9.624, 0.044, 20.144], [1.168, 1.308, 22.086], [4.63, 8.991, 19.786], [4.67, 8.029, 23.468], [9.098, 8.181, 18.257], [2.919, 9.322, 23.837], [8.168, 2.779, 23.465], [6.536, 1.13, 18.397], [7.166, 3.09, 18.534], [8.169, 4.037, 21.883], [6.423, 1.628, 23.893], [8.168, 8.03, 23.47], [9.917, 4.073, 23.84], [6.421, 0.192, 22.368], [2.964, 4.947, 20.172], [1.086, 7.702, 16.685], [9.986, 6.567, 17.262], [7.973, 9.092, 19.734], [8.972, 7.409, 15.707], [1.168, 2.781, 23.473], [4.842, 4.778, 17.76], [2.919, 5.443, 22.373], [9.914, 9.322, 23.841], [3.06, 5.665, 15.761], [6.858, 9.287, 15.213], [4.318, 7.906, 16.179], [0.472, 8.27, 14.498], [6.402, 6.562, 17.901], [5.937, 1.365, 16.506], [1.418, 4.103, 15.598], [4.131, 6.877, 13.07], [5.011, 4.204, 14.664], [6.147, 3.674, 12.639], [7.012, 9.621, 17.845], [3.332, 2.068, 16.502], [8.224, 5.58, 14.486], [4.726, 2.264, 19.016], [5.214, 9.79, 16.069], [1.743, 6.438, 12.033], [3.589, 7.583, 18.97], [6.616, 6.22, 15.543], [8.813, 3.38, 16.962], [5.343, 3.365, 16.352]]}, "structure_after_r2SCAN": {"cell_angstrom": [10.5, 10.5, 29.0], "elements": "O O O O O O O O O O Si O O Si O Si O Si Si Si O O Si O Si Si O O O O O O O O O Si Si Si Si O O O O Si Si Si Si O O O O O O Si O Si Si Si O Si Si O O O Si O O O O O O O O O Hf O O Hf O O O O Hf Hf O Hf Hf O O O O O O O Hf Hf Hf O O O Hf O O O O Hf O O O O O Hf Hf O O O O Hf O O O Hf Hf O O Hf Hf O O O Hf O Hf O O Hf Hf O Hf O Hf O O O O Na Na O Na O O Na O O Zr O Zr O O O Zr Zr", "tags": "111111010110011001101100110001111110100000001100101011010100010101000000212212122222111121121111122112211112221212222211212122112222211111212211111111111111111111", "positions_angstrom": [[1.101, 4.094, 13.039], [3.596, 4.338, 12.32], [8.98, 9.993, 10.625], [1.04, 0.433, 10.234], [10.166, 5.135, 10.992], [8.61, 3.693, 13.053], [4.453, 9.65, 6.865], [10.244, 1.612, 13.59], [8.537, 1.467, 6.417], [8.344, 7.033, 10.692], [3.384, 5.92, 11.947], [7.376, 3.233, 5.104], [0.946, 4.693, 7.106], [3.114, 1.083, 14.916], [7.991, 1.226, 12.288], [6.876, 3.673, 9.027], [5.668, 2.308, 6.629], [7.651, 10.336, 11.496], [1.04, 2.071, 10.369], [7.638, 4.477, 6.145], [7.611, 4.598, 10.134], [6.951, 2.139, 9.509], [7.037, 1.801, 5.889], [3.736, 7.984, 8.924], [2.458, 3.256, 12.681], [10.208, 10.222, 9.634], [4.227, 7.091, 6.518], [0.634, 2.072, 6.697], [2.06, 8.692, 6.999], [9.84, 10.002, 15.143], [4.248, 0.015, 14.529], [3.951, 5.96, 10.438], [9.908, 4.669, 15.778], [10.107, 2.427, 11.101], [10.046, 6.259, 13.379], [10.15, 5.696, 7.129], [0.181, 0.851, 14.95], [1.544, 3.213, 7.435], [5.978, 0.838, 9.276], [6.539, 0.26, 5.512], [0.088, 8.867, 8.831], [5.784, 6.479, 8.494], [7.687, 3.846, 7.643], [4.573, 2.698, 7.755], [7.146, 7.453, 11.741], [4.845, 7.059, 9.685], [0.469, 8.68, 7.249], [9.09, 5.178, 6.004], [5.821, 7.677, 10.799], [5.279, 3.87, 8.669], [7.442, 8.958, 12.324], [10.352, 9.984, 6.473], [2.25, 2.33, 11.4], [9.242, 2.304, 12.514], [9.738, 0.863, 8.604], [0.47, 5.468, 12.358], [5.798, 6.813, 6.887], [8.916, 5.645, 10.114], [4.536, 1.378, 8.71], [9.944, 0.983, 7.003], [3.575, 8.362, 7.335], [10.627, 1.93, 16.177], [6.461, 5.6, 6.058], [2.913, 2.39, 13.947], [6.073, 9.755, 6.728], [6.228, 0.078, 10.685], [9.519, 5.755, 8.622], [6.605, 8.215, 6.576], [3.15, 3.108, 7.094], [6.627, 10.364, 8.144], [1.504, 2.949, 9.022], [10.481, 7.232, 6.732], [4.879, 0.93, 21.931], [1.397, 5.15, 17.901], [1.377, 7.651, 23.321], [1.374, 8.905, 21.738], [1.703, 0.302, 14.804], [6.625, 5.066, 22.22], [4.732, 9.867, 17.897], [1.379, 6.179, 21.933], [6.625, 3.692, 23.691], [8.373, 8.907, 21.738], [10.126, 5.068, 22.221], [4.878, 2.399, 23.322], [7.053, 6.314, 12.891], [1.295, 3.94, 19.551], [10.557, 0.807, 18.548], [10.156, 5.001, 20.16], [8.376, 6.182, 21.931], [7.51, 3.295, 15.663], [1.852, 2.062, 19.097], [1.38, 3.654, 21.741], [8.661, 5.029, 17.946], [6.686, -0.254, 20.044], [2.927, 6.542, 17.141], [8.572, 8.997, 16.291], [3.181, 0.687, 18.395], [3.128, 1.252, 23.748], [3.126, 3.693, 23.699], [1.533, -0.184, 17.748], [8.424, 4.014, 19.644], [10.122, 1.253, 23.748], [3.128, 6.503, 23.749], [6.589, 4.77, 20.084], [8.78, 0.636, 17.543], [4.966, 6.014, 14.709], [9.989, 2.818, 18.84], [6.626, 8.943, 23.696], [8.377, 0.935, 21.922], [4.876, 6.182, 21.929], [3.382, 10.125, 20.072], [10.124, -0.183, 22.222], [4.925, 3.788, 19.515], [6.625, 6.501, 23.748], [10.126, 6.503, 23.747], [4.882, 8.906, 21.736], [4.874, 3.654, 21.74], [3.126, -0.183, 22.221], [6.621, 7.598, 19.762], [9.836, -0.289, 20.007], [1.375, 0.93, 21.938], [4.864, 8.657, 19.631], [4.878, 7.651, 23.32], [9.319, 7.904, 18.139], [3.127, 8.944, 23.69], [8.376, 2.401, 23.317], [6.7, 0.794, 18.248], [7.412, 2.702, 18.43], [8.376, 3.659, 21.735], [6.631, 1.25, 23.745], [8.376, 7.652, 23.322], [10.125, 3.695, 23.692], [6.629, -0.186, 22.22], [3.166, 4.594, 20.017], [1.293, 7.373, 16.52], [10.175, 6.299, 17.146], [8.172, 8.771, 19.6], [9.128, 7.166, 15.637], [1.376, 2.403, 23.325], [5.061, 4.4, 17.616], [3.127, 5.065, 22.225], [10.121, 8.944, 23.693], [3.322, 5.325, 15.639], [7.029, 9.022, 15.095], [4.474, 7.627, 16.009], [0.668, 8.115, 14.397], [6.582, 6.226, 17.819], [6.091, 1.051, 16.366], [1.618, 3.818, 15.612], [4.198, 6.774, 13.018], [5.264, 3.961, 14.453], [6.328, 3.678, 12.414], [7.137, 9.264, 17.72], [3.475, 1.772, 16.364], [8.394, 5.421, 14.42], [4.918, 1.903, 18.91], [5.354, 9.523, 15.888], [1.808, 6.329, 11.974], [3.854, 7.234, 18.798], [6.791, 5.933, 15.516], [9.007, 3.112, 16.829], [5.5, 3.066, 16.138]]}, "run_times": ["melt and quench of 2 cells with the learned potential PET-MAD, 64 runs (162 atoms): 2,088 to 6,656 s each on 4 vCPUs (AMD EPYC, Intel Xeon).", "r²SCAN relaxation, 127 runs (162 atoms): 109 to 982 s each on 16 vCPUs (AMD EPYC, Intel Xeon).", "HSE06 single point, 4 runs (162 atoms): 477 to 1,001 s each on 16 vCPUs (AMD EPYC, Intel Xeon)."]}